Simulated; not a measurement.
{"what": "Modifying a surface, as before an etch: added H, on 4H-SiC(000-1), with one H on each top C atom", "coverage": "6 H atoms in the cell, which is 6.1 per nm², or 1/2 for each (1×1) cell of the unreconstructed face", "series": "The coverage changes, through 2, 4, 6, 8 and 12 in the cell.", "method": "Plane-wave PAW DFT in our DFT code, with a smooth cutoff centred on 570 eV, a Γ-centred 3×3 mesh, a dipole correction, and Gaussian smearing of 0.02 eV, extrapolated to zero. Slabs and gases were relaxed in r²SCAN+rVV10. RPBE, rev-vdW-DF2 and HSE06 are single points on the r²SCAN+rVV10 structures and lattice, and of those only rev-vdW-DF2 has dispersion. The cell keeps the untreated lattice, so a modified layer can be strained. Energies have no zero-point, thermal or spin–orbit terms, and none is a barrier. Each slab's energy had a search for lower electronic states, spin-polarised ones included (a lighter one in HSE06). Each gas is the lowest of a few shapes, in each functional's own lowest spin, which needn't be the measured ground state.", "starting_surface": "C₄₈H₂₄Si₄₈, over 98.3 Å². The slab was cut from the bulk crystal, with 4 bilayers and an H-capped back. The lowest bilayer and its H are held. It ends on a hexagonally stacked bilayer, which is one of this polytype's two sorts of terrace.", "search": "Basin hopping with short anneals, on the learned potentials PET-MAD-XS and PET-MAD-S (1.6), which have no spin, tried 9,192 structures, with the added atoms on the surface, in its bonds and beneath it. From the lowest, 200 more were tried on another learned potential. The lowest structures at a neighbouring coverage (after a further search) were also tried here, first on a learned potential. The surface's own atoms could move, but none was added or lost. A structure didn't count if a molecule had come off (but for a hydride that hydrogen bonds hold), if two like added atoms had bonded, if one lay among the held atoms, or if it stood over 6 Å above the starting top. DFT calculated 8 of them and relaxed 7, with PET-MAD-S choosing the optimiser's steps. The lowest in this cell needn't be the real surface's form, nor one that it can reach.", "known_errors": "This kind's check against measurements passed for structures, and missed for energies and levels. In r²SCAN+rVV10, 25 bond lengths of adatoms on metals, Si and Ge were off by a mean 1.3% (0.03 Å), and the commonest site was right in all 30 layers, though for I on Ni(100) the lowest structure was a rebuilt one, and not the measured overlayer. It overbound H, O, Cl and I on metals by a mean 12% of the bond to the free atom (0.41 eV in 14 cases, against a mark of 8%), and by 28% in the four with a halogen. On those 14, rev-vdW-DF2 erred by 12% and RPBE by 5%. They take the lowest calculated coverage, which can be below the measured one. In r²SCAN+rVV10, eight changes of a work function, ionisation energy or electron affinity were off by a mean 38% (0.51 eV, against a mark of 25%), and 11 of 12 measured signs were right. The largest error was 87% (2.6 eV), for O on diamond, where the search found a rebuilt layer that the real surface needn't have. No binding energy was checked on a semiconductor. Against nine measured enthalpies of reactions among main-group gases, the bare electronic energies were off by a mean 2% (0.16 eV) in r²SCAN+rVV10, 8% in RPBE, 5% in rev-vdW-DF2 and 2% in HSE06. Against four of tungsten's fluorides, which also lack spin–orbit coupling, r²SCAN+rVV10 overbound by a mean 7% (0.9 eV). Removal energies haven't been checked against measurements, and aren't etch rates. They can jump by several eV between coverages, with how well the hole heals. Of about 1,600 whose remaining atoms another calculation also reached, a fifth were over 10% lower with the rest in its lowest known form. RPBE's removal energies can be far below the others'. In one test each on Si, TiN and HfO₂, relaxing the slabs in RPBE at its own volume raised them by 1, 5 and 19% (up to 0.65 eV), which closed under a fifth of that difference. A second search, twice as hard and from another seed, ended over 0.05 eV a cell above or below the first in 3 of 78 plain overlayers, and in 33 of 76 rebuilt layers. Those 33 differed by a median 3% of the mean reaction energy (0.04 eV), and four by over 10%. On the same structures and one k-point, VASP differed from our DFT code by a mean 0.7% in both 173 reaction energies (0.01 eV) and 100 removal energies (0.03 eV). Lower structures can still have been missed. A rebuilt layer's shift of levels depends on the structure that its search ended in, which all the methods share. In 76 such layers a second search moved it by a mean 22% (0.24 eV) in r²SCAN+rVV10, and by up to 2 eV, with a change of sign. It moved 78 plain overlayers' shifts by a mean 4%, and seven of those by 0.05 to 0.5 eV.", "lowest_structure_in_r²SCAN+rVV10": "Back bonds broken in the cell: 3. Added atoms that lie beneath a neighbour: 0. Atoms other than H, N, O, S and halogens that lie over 1.2 Å from the starting places that they best match: 1 Si (up to 3.3 Å; 1 lifted by over 1.5 Å, and at most 2.7).", "reaction_energies_eV (negative is downhill)": [{"reaction": "1/2 H₂(g) → H(surface)", "mean_from_the_starting_surface": {"r²SCAN+rVV10": 0.08, "RPBE": 0.18, "rev-vdW-DF2": 0.11, "HSE06": 0.1}, "methods_on_its_sign": "they agree", "mean_from_4_to_6_in_the_cell": {"r²SCAN+rVV10": -0.44, "RPBE": -0.29, "rev-vdW-DF2": -0.39, "HSE06": -0.46}}, {"reaction": "H(g) → H(surface)", "mean_from_the_starting_surface": {"r²SCAN+rVV10": -2.26, "RPBE": -2.11, "rev-vdW-DF2": -2.32, "HSE06": -2.17}, "methods_on_its_sign": "they agree"}], "taking_off_an_atom": {"about": "The energy to take one atom of the surface into the gas, alone or with ligands from within 5 Å. PET-MAD-S ranked up to 12 unlike atoms that have enough within that reach, mostly with only their own and the nearest others, and DFT relaxed what the easiest of those left behind. That had no further search, so each value is an upper bound on its reaction's energy in this cell. A lone atom was taken from a modified site. Bonds and moves are net changes, since a like atom can drop into the hole. Only these products were tried.", "from_this_surface": [{"leaves_as": "SiH₃(g)", "its_unpaired_electrons_in_r²SCAN+rVV10": 1, "energy_eV": {"r²SCAN+rVV10": 3.47, "RPBE": 2.83, "rev-vdW-DF2": 3.53, "HSE06": 3.34}, "methods_on_the_sign": "they agree", "bonds_cut": {"C–Si": 1}, "its_ligands": "It had 3 of its 3 ligands already.", "atoms_tried": 7, "largest_move_of_the_rest_Å": 1.32}, {"leaves_as": "SiH₄(g)", "its_unpaired_electrons_in_r²SCAN+rVV10": 0, "energy_eV": {"r²SCAN+rVV10": 4.03, "RPBE": 3.33, "rev-vdW-DF2": 4.04, "HSE06": 3.88}, "methods_on_the_sign": "they agree", "bonds_cut": {"C–Si": 1, "C–H": 1}, "its_ligands": "It had 3 of its 4 ligands, and took 1 from other atoms.", "atoms_tried": 7, "largest_move_of_the_rest_Å": 0.23}, {"leaves_as": "CH₄(g)", "its_unpaired_electrons_in_r²SCAN+rVV10": 0, "energy_eV": {"r²SCAN+rVV10": 3.7, "RPBE": 2.55, "rev-vdW-DF2": 3.34, "HSE06": 3.53}, "methods_on_the_sign": "they agree", "bonds_cut": {"C–Si": 3, "Si–H": 1, "C–H": 2}, "net_bonds_gained_by_the_rest": {"C–Si": 1}, "its_ligands": "It had 1 of its 4 ligands, and took 3 from other atoms.", "atoms_tried": 7, "largest_move_of_the_rest_Å": 1.85}], "from_the_starting_surface": [{"leaves_as": "Si(g)", "its_unpaired_electrons_in_r²SCAN+rVV10": 2, "energy_eV": {"r²SCAN+rVV10": 12.43, "RPBE": 11.65, "rev-vdW-DF2": 12.36, "HSE06": 12.65}, "methods_on_the_sign": "they agree", "bonds_cut": {"C–Si": 4}, "atoms_tried": 1, "largest_move_of_the_rest_Å": 0.59, "with_the_rest_in_its_lowest_known_form": {"about": "Another calculation reached a lower structure of the remaining atoms, by taking SiH₄ off the surface with added H (4 in the cell). Getting there from this one may take several hops, which weren't calculated.", "energy_eV": {"r²SCAN+rVV10": 11.87, "RPBE": 10.19, "rev-vdW-DF2": 10.94, "HSE06": 11.71}}}]}, "the_modified_layer": {"about": "All in r²SCAN+rVV10, as means over each group. For the surface's own atoms, two numbers are the values before and after the modification. Bonds are judged by distance. A back bond joins two of the starting surface's atoms, other than H and terminal groups, and counts as broken once it's 25% longer or another atom has gone into it. ICOHP (more negative for a stronger covalent bond, and not a bond energy) and the bond order ICOBI come from our DFT code's own, still provisional projection, and compare only between bonds of the same elements. Bader's charges are left out where their basins are in doubt. Löwdin's depend on the projection, and show only trends.", "added_atoms": [{"atoms": "3 H, bonded to 1 Si", "height_over_those_Å": 0.56, "Bader_charge_e": -0.7, "Löwdin_charge_e": -0.1, "H–Si": {"length_Å": 1.488, "ICOHP_eV": -6.11, "ICOBI": 0.95}}, {"atoms": "3 H, bonded to 1 C", "height_over_those_Å": 0.44, "Bader_charge_e": -0.01, "Löwdin_charge_e": 0.16, "H–C": {"length_Å": 1.082, "ICOHP_eV": -9.27, "ICOBI": 0.91}}], "lowest_and_highest_added_atom_over_the_starting_top_Å": [-2.59, 1.51], "mean_distance_to_the_nearest_like_added_atom_Å": {"H": 2.09}, "the_surface's_atoms": [{"atoms": "3 C, bonded to 1 H of the added atoms", "rise_Å": 0.12, "Bader_charge_e": [-2.43, -1.7], "change_of_Löwdin_charge_e": 0.1, "back_bonds_an_atom": {"before": 3.3, "kept": 2.3, "broken": 1.0}, "kept_back_bonds": {"to": "Si", "length_Å": [1.877, 1.866], "ICOHP_eV": [-7.24, -7.38], "ICOBI": [0.835, 0.847]}}, {"atoms": "1 lifted Si, bonded to 3 H of the added atoms", "rise_Å": 2.65, "Bader_charge_e": [2.91, 2.8], "change_of_Löwdin_charge_e": -0.46, "back_bonds_an_atom": {"before": 4.0, "kept": 1.0, "broken": 3.0}, "kept_back_bonds": {"to": "C", "length_Å": [1.873, 1.86], "ICOHP_eV": [-7.27, -6.7], "ICOBI": [0.843, 0.922]}}], "broken_back_bonds_in_the_cell": 3}, "levels_eV": {"about": "The edges are the highest filled and lowest empty levels on the mesh, from the vacuum over the top face. The whole slab's are often states of its untreated back, so the upper half's take only levels with a third or more of their weight above about the starting slab's middle, and can jump by 1 eV or more as a level crosses that share. They are a thin slab's, which may be surface states, and aren't the bulk's ionisation energy or electron affinity.", "edges": {"r²SCAN+rVV10": {"before": {"whole_slab": [-4.09, -1.16], "upper_half": [-4.09, -1.16]}, "after": {"whole_slab": [-4.51, -1.59], "upper_half": [-4.51, -1.59]}}, "HSE06": {"before": {"whole_slab": [-4.46, -0.96], "upper_half": [-4.46, -0.96]}, "after": {"whole_slab": [-4.89, -1.39], "upper_half": [-4.89, -1.39]}}}, "rise_of_the_vacuum_level_over_the_held_atoms'_potential": {"r²SCAN+rVV10": 0.41, "RPBE": 0.41, "rev-vdW-DF2": 0.38, "HSE06": 0.41}}, "other_structures": {"others_that_r²SCAN+rVV10_relaxed_to_within_0.01_to_0.2_eV_a_cell": 0}, "structure": {"about": "Relaxed in r²SCAN+rVV10, in Cartesian Å, and without its 60 deepest atoms.", "cell": [[10.652, 0.0, 0.0], [-5.326, 9.225, 0.0], [0.0, 0.0, 30.0]], "added": ["H 8.81 2.53 14.25", "H 8.78 0.13 14.25", "H 6.72 1.36 14.25", "H 7.58 3.91 11.98", "H 6.14 3.08 11.98", "H 7.08 3.12 10.15"], "others": ["Si 8.10 1.34 13.69", "H -2.33 5.19 12.88", "H 4.66 3.07 12.88", "H 5.32 6.15 12.74", "H -0.02 9.21 12.74", "H 0.02 3.08 12.74", "H -5.28 9.19 12.73", "H 2.67 7.62 12.73", "H 2.63 1.52 12.72", "H 0.03 6.17 12.72", "H -2.66 7.73 12.72", "H 2.63 4.63 12.72", "C -2.54 4.83 11.86", "C 5.07 3.07 11.86", "C 8.09 1.36 11.83", "C 5.33 6.14 11.64", "C 5.33 0.00 11.64", "C 0.00 3.07 11.64", "C -5.30 9.20 11.63", "C 2.67 7.65 11.63", "C 2.63 1.53 11.62", "C -2.65 7.72 11.62", "C 0.02 6.17 11.62", "C 2.63 4.62 11.62", "H 7.56 2.28 11.59", "Si -0.86 1.51 11.07", "Si 1.78 9.19 11.07", "Si -3.55 6.18 11.06", "Si 4.41 4.62 11.06", "Si 4.42 1.52 11.06", "Si -0.87 4.63 11.06", "Si 4.44 7.68 11.04", "Si -0.88 7.69 11.03", "Si 1.77 3.07 11.03", "Si -3.55 9.22 11.02", "Si 1.77 6.15 11.02", "C 7.11 0.00 9.17", "C 9.76 1.53 9.17", "C -3.55 6.15 9.17", "C 4.44 4.61 9.17", "C 4.44 1.54 9.17", "C -0.89 4.61 9.17", "C 4.44 7.68 9.15", "C -0.89 7.69 9.15", "C 1.77 3.07 9.15", "C -3.55 9.22 9.14", "C 1.78 6.15 9.14", "C 7.10 3.08 9.06", "Si -0.01 3.07 8.53", "Si 5.33 0.00 8.53", "Si 5.33 6.14 8.53", "Si 7.99 1.53 8.52", "Si 5.32 9.22 8.52", "Si 2.67 7.69 8.52", "Si -2.66 7.69 8.52", "Si 0.00 6.15 8.52", "Si 2.66 1.54 8.52", "Si 2.66 4.61 8.52", "Si -2.66 4.63 8.51", "Si 5.31 3.08 8.51"]}, "beyond_DFT": {"method": "The RPA is exact exchange and the random-phase approximation's correlation on PBEsol's orbitals, in our DFT code, as single points without spin on the r²SCAN+rVV10 structures, and rSE adds renormalised single excitations. The slabs have one shifted k-point, or 2×2 where that needed a large correction, and 10 Å or more of vacuum, and the response a cutoff of 200 eV, with our DFT code's own corrections for the mesh and that cutoff. A 2×2 mesh moved three such energies by at most 2%, and six with large corrections by 1 to 22% (about 0.02 eV at most). 400 eV moved three on Si(100) by about 1%. These values haven't been checked against measurements.", "k_mesh": "1×1", "reaction": "1/2 H₂(g) → H(surface)", "mean_from_the_starting_surface_eV": {"RPA": 0.13, "RPA+rSE": 0.1}}, "run_times": ["r²SCAN+rVV10 relaxation of the starting surface in our DFT code, with other functionals' single points (120 atoms): 1,054 s on 16 vCPUs (Intel Xeon).", "r²SCAN+rVV10 relaxations of a gas in our DFT code, with other functionals' single points, 6 runs (1 to 5 atoms): 29 to 470 s each on 8 vCPUs (AMD EPYC).", "relaxations with the treatment undone, on the learned potential PET-MAD-S (1.6): 36 s on 16 vCPUs (Intel Xeon 6975P-C).", "r²SCAN+rVV10 relaxations of the surfaces that products leave behind, in our DFT code, with other functionals' single points, 2 runs (119 to 121 atoms): 2,658 to 5,671 s each on 16 vCPUs (Intel Xeon).", "HSE06 single points in our DFT code, from r²SCAN+rVV10's states, 2 runs (120 to 126 atoms): 54 to 94 s each on one H100.", "basin hopping on the learned potentials PET-MAD-XS and PET-MAD-S (1.6), 3 runs (126 atoms): 1,352 to 3,312 s each on 16 vCPUs (AMD EPYC, Intel Xeon).", "random changes to structures, with no calculation: 8 s on 4 vCPUs (AMD EPYC).", "relaxations with a learned potential, and not DFT, 2 runs (126 atoms): 1 to 30 s each on one shared H100.", "r²SCAN+rVV10 relaxations of a coverage's candidates in our DFT code, with other functionals' single points (126 atoms): 2,017 s on 16 vCPUs (Intel Xeon).", "a look for atoms to remove, on the learned potential PET-MAD-S (1.6): 97 s on 16 vCPUs (Intel Xeon).", "the RPA on PBEsol's orbitals, in our DFT code, 3 runs (2 to 126 atoms): 11 to 36 s each on one H100."]}